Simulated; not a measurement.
{"formula": "CaCl2·6H2O", "space_group": "P321", "property": "lattice thermal conductivity", "of": {"temperature_K": 600}, "method": {"name": "the phonons' Boltzmann equation with three-phonon, four-phonon and isotope scattering, and wave-like tunnelling between branches, on forces from r²SCAN+rVV10", "program": "The DFT code, phono3py 4.13 and FourPhonon 1.3, with our own scripts for the force constants", "known_error": "In our tests near 300 K, some in PBEsol, crystals that were too anharmonic for this method or had imaginary modes came out at 0.3 to 4 times the measured value."}, "notes": ["An element's sites are numbered in the order in which the structure lists them.", "Wavevectors q are in the reciprocal axes of the conventional cell.", "The remaining notes are on the crystal's structure and ground state.", "The gap in r²SCAN+rVV10 is typically 20 to 30% too narrow, by our tests."], "caution": "Some of these results are doubtful; see the notes after them.", "values": {"conductivity_W_per_m_K": null}, "structure": {"cell": {"a": 7.796, "c": 3.835}, "sites": [["Ca", "1a", 0, 0, 0], ["O", "3e", 0.3126, 0, 0], ["O", "3f", 0.7867, 0, 0.5], ["H", "6g", 0.0997, 0.4374, 0.8975], ["H", "6g", 0.1137, 0.7674, 0.4731], ["Cl", "2d", "1/3", "2/3", 0.5659]], "relaxed_in": "r²SCAN+rVV10", "starting_structure": "a measured one from the Crystallography Open Database"}, "ground_state": {"method": "r²SCAN+rVV10", "program": "dft", "energy_above_hull_meV_per_atom": 0, "magnetic_order": "none"}, "notes_on_the_results": {"notes": ["The conductivity isn't settled, since at 600 K the calculated widths of its phonons are on average 86.1% of their frequencies, counting none as over 100%, and we trust this perturbation theory only up to 8%. Without four-phonon scattering, whose calculated rates are unsure once they are so high, the mean width would be 11.1%. The fitted force constants give no imaginary phonon.", "Much of the heat would pass by tunnelling between modes, which this method overestimates in a crystal of weakly bound layers, chains or molecules. The solution itself came to 3.01 W/(m K), as a mean over directions. That and the figures below may be far off, and count as no values. In our tests, crystals that were too anharmonic mostly came out at 0.4 to 0.9 times their measured conductivities, but CuI at 4 times. The force constants were fitted to the forces in 68 randomly displaced supercells, with Born charges found by perturbation theory with r²SCAN.", "By direction, the solution came to 3.94 W/(m K) in the plane of a and b, and 1.14 along c. The lowest isn't settled, since much of it is tunnelling between modes, which this method overestimates across weakly bound layers or chains. The middle principal value, 3.94, may be too high, since 98% of it is tunnelling between modes, which this method overestimates across weakly bound chains or molecules.", "The heat capacity is 3.00 MJ/(m³ K). In displacements as large as classical thermal motion's, the cubic forces are 29% of the harmonic ones. The strongest bonds set that figure, which says little of a loosely held atom. Over all the modes, most of which carry little heat, the phonons' widths are on average 86.1% of their frequencies, and would be 11.1% without four-phonon scattering. Four-phonon collisions make 75% of the scattering of those that carry the heat.", "Half of the heat is carried by phonons below 50 cm⁻¹, and nine tenths below 101, in a spectrum that reaches 3655 and whose widest gap runs from 1657 to 3503. Half is carried by free paths of over 2.5 nm, in modes that hold 0.30% of the heat capacity. Half is carried by phonons that are faster than 2.7 km/s, and half by those that live longer than 0.54 ps. These medians follow whichever modes still carry the heat, so more scattering can raise them.", "By frequency, 42% of the heat is carried below 40 cm⁻¹, and from there, in steps of 20 cm⁻¹, the shares are 29, 16, 3, 2, 1, 1 and 1%, with 5% above 180. By branch, counted from the lowest at each wavevector, the first 6 carry 19, 31, 38, 1, 1 and 1%, and the other 57 together 9%.", "These are the 8 modes with the largest shares of the heat on this mesh of 275 wavevectors, each with its number of equivalent wavevectors, its frequency, speed and lifetime, and their joint share: branch 3 at q = (1/5, 0, 0), ×6, 50 cm⁻¹, 4.7 km/s, 0.57 ps, 12.3%; branch 2 at q = (1/5, 0, 0), ×6, 27 cm⁻¹, 2.6 km/s, 1.6 ps, 10.1%; branch 3 at q = (1/5, 0, 1/11), ×6, 60 cm⁻¹, 4.2 km/s, 0.64 ps, 8.8%; branch 3 at q = (0, 0, 1/11), ×2, 36 cm⁻¹, 4.4 km/s, 1.5 ps, 7.9%; branch 2 at q = (1/5, 0, 1/11), ×6, 34 cm⁻¹, 2.8 km/s, 0.98 ps, 6.1%; branch 1 at q = (1/5, 0, 0), ×6, 23 cm⁻¹, 2.2 km/s, 1.3 ps, 6.0%; branch 3 at q = (0, 1/5, 1/11), ×6, 60 cm⁻¹, 4.0 km/s, 0.40 ps, 5.1%; branch 1 at q = (0, 0, 1/11), ×2, 20 cm⁻¹, 2.8 km/s, 1.9 ps, 3.8%. The modes nearest Γ also stand for the longer waves that the mesh misses, so their shares, and those of the lowest frequencies, depend on the mesh. The four-phonon rates are sampled at random, so the lifetime and share of a mode that is scattered mostly that way can be far off.", "It would be 16% higher without four-phonon scattering, the same with one isotope of each element, and the same by relaxation times, which treat every collision as resisting the flow. Tunnelling between modes gives 97% of it, or 2.9 W/(m K), which is left out of the shares of the heat above. In grains of 100 nm, whose walls scatter every phonon, it is 3.01 W/(m K), or 100% as much. Of the heat in those grains, tunnelling aside, half is carried below 50 cm⁻¹ and nine tenths below 105, and the lowest three branches carry 88%. Tunnelling isn't calculated again for the mean values without four-phonon scattering, with one isotope of each element and in grains, but is held at 2.9 W/(m K).", "By the fitted force constants, the lowest optical mode at Γ is 93 cm⁻¹, moving the atoms mostly along c, with 55% of its kinetic energy on Cl, 25% on O (17% on O2) and 17% on Ca; and the lowest mode of the waves that double the cell, at M, is 44 cm⁻¹, moving the atoms mostly perpendicular to c, with 44% of its kinetic energy on O (25% on O2 and 19% on O1), 27% on Ca and 23% on Cl.", "At 600 K its phonons are strongly damped. Heat then also shifts their frequencies, which is left out, and can change the value by a third or more. The widths and the four-phonon share may be too high, and the conductivity too low, since the crystal has stiff bonds, with phonons up to 3655 cm⁻¹, and where such bonds swing, as in a molecular ion, this method can overstate four-phonon scattering. Hydrogen's zero-point motion is large, and its effect on the force constants is left out. In our test, r²SCAN gave LiH 1.5 times its measured conductivity, and NaH 3 times a pressed pellet's.", "A separate calculation of its harmonic spectrum, by frozen waves, found no imaginary mode at its own wavevectors."]}, "run_times": {"this_property": ["Drawing of randomly displaced supercells: 2 s on 4 vCPUs (Intel Xeon).", "r²SCAN+rVV10 single point, 72 runs: from 4 s (63 atoms, 2×2×2 k-mesh) to 14 s (84 atoms, 2×2×2 k-mesh) on 16 vCPUs (AMD EPYC), summing to 11 min.", "r²SCAN DFPT permittivity and Born charges with their ground state (21 atoms, 45 k-points, further k-points of its own for the field's response): 8 s on 16 vCPUs (AMD EPYC).", "phono3py and FourPhonon, phonon Boltzmann transport with three-phonon scattering and randomly sampled four-phonon processes, after a fit of force constants to given forces (21 atoms, 275 three-phonon q-points): 3.6 min on 16 vCPUs (Intel Xeon).", "Together these used 3.8 vCPU-hours."]}}